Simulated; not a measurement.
{"formula": "CaZnO2", "space_group": "Pnma", "property": "surface energy and band edges", "of": {"face": "(1 0 0)", "termination": "O, with CaZn at 1.31 Å beneath it as cut"}, "method": {"name": "r²SCAN on a slab, with HSE06 for the band edges that are marked so", "program": "dft", "known_error": "In our tests on ten faces, ionisation energies were on average 0.4 eV off in HSE06 and 0.8 in r²SCAN, and up to 1.1 and 1.7 too low (MgO), and seven faces' affinities 0.3 and 0.4 eV off on average, and up to 0.9 and 1.2; the surface energy is untested."}, "notes": ["The band edges are the crystal's own, and leave out the face's states in the gap.", "The cut isn't flat, but goes round some atoms.", "The cut breaks 17.6 Ca–O (2.44 to 2.48 Å) and 5.9 Zn–O (2.13 Å) bonds per nm², besides 5.9 Zn–O (2.53 Å) contacts, for the two new faces together.", "The slab is bare and stoichiometric. A learned potential (PET-OMat) chose its cut and starting positions, from which r²SCAN relaxed it, with its middle held. A reconstruction may have been missed.", "The remaining notes are on the crystal's structure and ground state.", "The gap in r²SCAN is typically 20 to 30% too narrow, by our tests."], "caution": "Some of these results are doubtful; see the notes after them.", "values": {"surface_energy_J_per_m2": 1.37, "ionisation_energy_eV": 7.11, "electron_affinity_eV": 4.42, "ionisation_energy_hse06_eV": 7.91, "electron_affinity_hse06_eV": 4.16, "gap_at_face_eV": 1.15, "filled_surface_states_above_valence_top_eV": 1.53, "tensile_surface_stress_averaged_over_directions_N_per_m": -0.5, "outer_atoms_move_out_from_slab_middle_A": {"O": -0.11}}, "structure": {"cell": {"a": 5.58, "b": 3.183, "c": 10.709}, "sites": [["Ca", "4c", 0.1255, 0.25, 0.1417], ["Zn", "4c", 0.3705, 0.25, 0.8887], ["O", "4c", 0.1081, 0.25, 0.7446], ["O", "4c", 0.2471, 0.25, 0.4803]], "relaxed_in": "r²SCAN", "starting_structure": "a calculated one from the Alexandria database", "slab": {"atoms": 48, "thickness_A": 16.7, "surface_cell": {"a": 3.18, "b": 10.71, "gamma": 90.0}}}, "ground_state": {"method": "r²SCAN", "program": "dft", "energy_above_hull_meV_per_atom": 34, "magnetic_order": "none"}, "notes_on_the_results": {"notes": ["The surface stress isn't converged with thickness: a thinner slab gives -1.0 N/m."]}, "run_times": {"this_property": ["The learned potential PET-OMat, first guess at the structure, which DFT may not use (16 atoms): 8 s on 4 vCPUs (Intel Xeon).", "The learned potential PET-OMat, screening and relaxations of candidate slabs, 3 runs (at most 128 atoms): from 34 s (1 face) to 9.3 min (13 faces) on 16 vCPUs, summing to 12 min.", "r²SCAN relaxation in a fixed cell, 6 runs (cell with vacuum): from 11 s (16 atoms, 18 k-points, 6 steps) to 67 s (80 atoms, 12 k-points, 6 steps) on 16 vCPUs (AMD EPYC), summing to 3.1 min.", "r²SCAN single point, 4 runs (cell with vacuum): from 15 s (32 atoms, 28 k-points) to 43 s (80 atoms, 14 k-points) on 16 vCPUs (AMD EPYC), summing to 99 s.", "r²SCAN single point, 8 runs: from 7 s (16 atoms, 12 k-points, cell with vacuum) to 31 s (32 atoms, 14 k-points, cell with vacuum) on 4 vCPUs (AMD EPYC), summing to 2.0 min.", "r²SCAN single point with band energies, 3 runs (cell with vacuum): from 30 s (32 atoms, 28 k-points, bands at 37 k-points) to 1.7 min (80 atoms, 14 k-points, bands at 23 k-points) on 16 vCPUs (AMD EPYC), summing to 3.1 min.", "r²SCAN single point with band energies, 2 runs (16 atoms, bands at 1 k-point): 10 s (48 k-points) and 10 s (32 k-points) on 4 vCPUs (AMD EPYC).", "HSE06 single point with band energies (16 atoms, 48 k-points, bands at 1 k-point): 19 s on 16 vCPUs (AMD EPYC).", "HSE06 single point, 3 runs (cell with vacuum): from 49 s (16 atoms, 12 k-points) to 5.9 min (32 atoms, 8 k-points) on 16 vCPUs (AMD EPYC), summing to 11 min.", "Together these used 8.7 vCPU-hours.", "These runs were for 3 cuts of its faces together."]}}